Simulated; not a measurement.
{"formula": "Zr5ZnSb2", "space_group": "I4/mcm", "property": "orbital make-up of the electronic states", "method": {"name": "r²SCAN, with Löwdin's projections of the states", "program": "our DFT code", "known_error": "In our tests on 61 crystals, our DFT code and VASP agreed within 0.05 eV on a centre and 1 point on a share nine times in ten, but another choice of orbitals often changes a share by 10 to 60% of itself, and typically moves a centre by 0.1 eV, or by 0.3 for an early metal's d and 0.7 for a metal's p."}, "notes": ["Our DFT code projects the states on free atoms' orbitals, made orthogonal by Löwdin's method, and our own script averages over energy, so counts and shares are approximate.", "A shell's centre is the mean energy of the middle 80% of its filled states, over all its element's atoms, and its marks are the means around their 10% and 90% points. Its count includes its share of the bonds, so a formally empty shell has one too.", "In our tests against measurement (in arXiv:1505.05245 and arXiv:2007.11150), r²SCAN put the d states of Zn and Cd 1.6 to 3.2 eV too high.", "Energies are from the Fermi level, and states are counted down to −17 eV. A shell may have gaps between its marks, so its centre is a mean and needn't be a level. Weight in a distant band can pull a mark far out, and the centre too.", "Densities of states are of both spins, and are converged to about 5%, except beside narrow peaks and in dips. Those at the Fermi level are averaged over about 0.1 eV, so beside a steep edge they take in its tail.", "The rest of the states lies in shells that aren't named, such as most elements' outer s, or in no orbital, as between the atoms. Most metals' empty p shells aren't projected on, so their neighbours' counts and shares take in part of that weight.", "These states are calculated without spin–orbit coupling, which would split Sb 5p."], "values": {"filled_shells": {"Zr 4d": {"electrons_per_atom": 3.3, "centre_eV": -1.53, "lower_mark_eV": -4.9, "upper_mark_eV": -0.3}, "Zn 3d": {"electrons_per_atom": 9.9, "centre_eV": -6.92, "lower_mark_eV": -7.2, "upper_mark_eV": -6.7}, "Sb 5s": {"electrons_per_atom": 1.5, "centre_eV": -10.17, "lower_mark_eV": -10.7, "upper_mark_eV": -8.4}, "Sb 5p": {"electrons_per_atom": 3.6, "centre_eV": -3.57, "lower_mark_eV": -4.9, "upper_mark_eV": -2.0}}, "states_at_the_fermi_level_per_eV_per_atom": 0.6, "mean_states_per_eV_per_atom_in_ranges_from_the_fermi_level": {"−1.5 to 0 eV": 1.01, "−0.3 to 0 eV": 0.92, "0 to 0.3 eV": 0.5, "0 to 1.5 eV": 0.6}, "shares_at_the_fermi_level_percent": {"Zr 4d": 86, "Sb 5p": 3, "the rest": 10}, "states_at_the_fermi_level_per_eV_per_atom_of_its_element": {"Zr 4d": 0.83, "Zn 3d": 0.022, "Sb 5s": 0.008, "Sb 5p": 0.071}}, "structure": {"cell": {"a": 11.105, "c": 5.547}, "sites": [["Zr", "4b", 0, 0.5, 0.25], ["Zr", "16k", 0.0764, 0.2142, 0], ["Zn", "4a", 0, 0, 0.25], ["Sb", "8h", 0.1633, 0.6633, 0]], "relaxed_in": "r²SCAN", "starting_structure": "a guess, made by putting other elements into another crystal's structure, and relaxing or resizing it with learned potentials"}, "ground_state": {"method": "r²SCAN", "program": "our DFT code", "energy_above_hull_meV_per_atom": 0, "magnetic_order": "none"}, "notes_on_the_results": {"notes": ["Within 1.5 eV of the Fermi level the density of states, per eV and atom and averaged over about 0.1 eV, is highest (1.58) at −0.75 eV. It stays above half of that from −0.93 to −0.08 eV. Within 1.5 eV of the Fermi level it is lowest (0.35) at +1.15 eV."]}, "run_times": {"this_property": ["Our DFT code, r²SCAN single point with density of states (16 atoms, 7×7×7 k-mesh, 13×13×13 k-mesh for the density of states): 61 s on 16 vCPUs (AMD EPYC)."]}}